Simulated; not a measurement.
{"series": "Guests put into the same voids of amorphous TaN, in which only the guest changes", "guest": "Mg", "host": "amorphous TaN", "what": "One extra Mg atom, put in turn into each cell's roomiest void and the roomiest that lies 4.5 Å or more from that, and the lowest way that was found out of the place in which it comes to rest. That can be the site of a host atom, which it has pushed away. These are single hops, often uphill or with neighbours moving too, and not a path across the film.", "method": "Plane-wave PAW DFT in our DFT code, in neutral cells at the host's own lattice, with a Gaussian smearing of 0.1 eV and no vibrational terms. r²SCAN relaxed the atoms to about 0.025 eV/Å, and ran climbing-image elastic bands to 0.06, at the one k-point (¼, ¼, ¼) and without the program's default test that a top has only one unstable direction. Its energies are single points with a search for lower electronic states, on a shifted 2×2×2 mesh, with a smooth cutoff centred on 510 eV, and are extrapolated to no smearing. PBEsol and RPBE have the same structures, scaled to the host's volume in that functional, with no relaxation or search of their own, so a very low barrier can come out negative. They start from r²SCAN's state, or for a foreign guest from V to Ni afresh, with a moment on it.", "search": "The learned potential PET-MAD-S 1.6 let the guest fall, up to six times, to any lower state that it found within 2 Å or behind a barrier under 0.3 eV. It then pulled it in up to 16 directions until it rested in a well 2 Å or more away, and relaxed up to six of those paths. r²SCAN ran up to four of the lowest. From r²SCAN's start, another learned potential then made bands to up to 32 points around the guest, and r²SCAN ran up to three of the lowest. Where r²SCAN met a lower start, both searches proposed again from there, for up to six rounds in all. r²SCAN's lowest band from the last start that moves the guest 1.8 Å or more is given, with any that ends in a well preferred. In 2 of the voids a like guest's result pointed to a much lower path or site, so its path, or its whole structure with this guest in its place, was tried too, with more rounds from any lower start. ", "definitions": "The solution energy is the cell's with the guest, less the host's and that of an atom of the guest's element. Where the host relaxed to a lower state once the guest was taken out, that state is the reference (host_settled_by_eV). The barrier is the path's top over its start, and the top over the element is the sum of those two. Any settling of the glass along the path counts in its top and end. Where the guest's resting place includes the chief moves of a still lower state, which the same cell reached once a guest was taken out in another run, that one is the reference (host_settled_in_another_run_by_eV). An element's reference is its crystal, relaxed in each functional: hexagonal close-packed Mg. A rate is (kT/h) exp(−barrier/kT), with that prefactor assumed, for a guest that is already at the start. It ignores the hop back, and so is no rate of diffusion. Neighbours lie within 0.45 Å of the sum of the two covalent radii. Charges and volumes are Bader's, and are null where the program warned of unstable basins at or beside the guest, and for Be, whose charges proved erratic. Moments are Hirshfeld's, and in a host that is otherwise no magnet a small one on the cell alone may be an artefact. atoms_near lists those within 3.6 Å of the guest, by their x, y and z from it in Å. band is at the one k-point, and gives each image's distance of the guest from its start in Å, and its energy in eV. Of the other bands, an unfinished one was usually stopped as too high, so its top is no saddle, and one to no well ends under 0.05 eV below its top. band's_warnings are the program's own codes. estimated_change_at_a_relaxed_volume_eV comes from the pressures and the bulk modulus, and isn't included in any value.", "lab_check": "This missed its check. It rests on three loose measurements of Cu's activation energy, with a mark of 25% on average. The last probably includes the energy of solution, and our mean top over the element is 58% under it. We found no value that we could use for amorphous Ta–N, Ta–Si–N, Ti–Si–N, W–N or a carbide. In 32 scored cases in metallic glasses the same barrier was on average 53% off, and too low in all. So these single hops' barriers and rates shouldn't be taken for those of long-range diffusion. No solution energy was checked.", "known_errors": "Sites differ, so in nitrides and carbides a case's mean solution energy has a standard error of about 0.24 eV (34% of its typical size), and its mean barrier one of 0.23 eV (18%). In other hosts those are 0.16 eV (26%) and 0.18 eV (16%). A missed path leaves a barrier too high, and a missed site leaves a solution energy too high and usually its barrier too low. A settling of the glass that no run exposed counts as binding, and leaves a solution energy too low. The later rounds of the search lowered the first round's top by over 0.1 eV in 161 of 791 voids. In 5% of hops the motion across the top is chiefly the host's, so the barrier of the guest's own step may differ. In 15 cases, a search twice as hard from another seed moved 90 solution energies by a mean of 0.24 eV (31% of their mean size): 22 down and 14 up by over 0.1 eV, and at worst by 2.0. It moved 88 barriers by a mean of 0.29 eV (22% of their mean size): 22 down and 24 up by over 0.1 eV, and at worst by 2.5. It moved those 15 cases' mean barriers by a mean of 0.16 eV (12% of their mean size). Going from the one k-point to the mesh moved 1309 barriers of voids and vacancies by a mean of 0.05 eV (5% of their mean size), and a 3×3×3 mesh then moved 16 voids' barriers by a mean of 0.02 eV (1% of their mean size). VASP's r²SCAN, on the same structures, differed from 23 barriers by a mean of 0.005 eV (0.5% of their mean size). The test of a top's order left 13 voids' barriers unchanged, 12 of them in metallic glasses. Three more, in trial cells of nitrides, gave no comparison, as the repeat found a lower start. No larger cell was tried.", "the_host": {"cells": "3 periodic cells with no surface, chosen from four or five for a low energy and no strong Bragg peak, though so small a cell can be partly ordered or demixed. Learned potentials quenched them from the melt (NEP89, under 1 GPa, at about 600 K/ps; PET-MAD-S 1.6 at about 300 K/ps), with springs to keep hot anions from pairing. The learned PET-MAD-S 1.6 annealed each briefly and kept whichever of 430 or more local disturbances, swaps of unlike atoms among them, lowered it, and r²SCAN relaxed it to about zero stress. Such a glass can still settle further, and a deposited film can be more porous, less pure or crystalline.", "atoms_in_a_cell": {"N": 56, "Ta": 56}, "in_r²SCAN_without_spin": {"density_g_cm3": 13.41, "one_cell's_rough_bulk_modulus_GPa": 250, "states_at_the_Fermi_level_per_eV_and_atom": 0.26, "mean_Bader_charges_e": {"N": -1.7, "Ta": 1.7}}}, "over_the_voids": {"solution_energy_eV": {"count": 6, "mean": {"r²SCAN": 0.36, "PBEsol": 0.11, "RPBE": 0.52}, "r²SCAN's_range": [-0.46, 0.93], "r²SCAN's_standard_error": 0.2, "methods'_agreement_beyond_0.05_eV": {"on_each_member's_sign": {"agree": 5, "disagree": 1}, "on_each_pair's_order": {"agree": 14, "disagree": 0, "too_close_to_tell": 1}}}, "barrier_eV": {"count": 6, "mean": {"r²SCAN": 1.69, "PBEsol": 1.68, "RPBE": 1.52}, "r²SCAN's_range": [0.48, 3.13], "r²SCAN's_standard_error": 0.39, "methods'_agreement_beyond_0.05_eV": {"on_each_member's_sign": {"agree": 6, "disagree": 0}, "on_each_pair's_order": {"agree": 15, "disagree": 0}}}, "top_over_the_element_eV": {"count": 6, "mean": {"r²SCAN": 2.05, "PBEsol": 1.79, "RPBE": 2.04}, "r²SCAN's_range": [1.19, 4.05], "r²SCAN's_standard_error": 0.43, "methods'_agreement_beyond_0.05_eV": {"on_each_member's_sign": {"agree": 6, "disagree": 0}, "on_each_pair's_order": {"agree": 13, "disagree": 0, "too_close_to_tell": 2}}}}, "voids": [{"cell": 1, "solution_energy_eV": {"r²SCAN": 0.31, "PBEsol": 0.12, "RPBE": 0.46}, "barrier_eV": {"r²SCAN": 1.76, "PBEsol": 1.8, "RPBE": 1.56}, "top_over_the_element_eV": {"r²SCAN": 2.07, "PBEsol": 1.91, "RPBE": 2.02}, "end_over_start_eV": {"r²SCAN": 1.45, "PBEsol": 1.46, "RPBE": 1.3}, "log10_of_the_hop's_rate_per_s": {"100 °C": {"r²SCAN": -10.9, "PBEsol": -11.4, "RPBE": -8.2, "spread": 3.2}, "400 °C": {"r²SCAN": 0.0, "PBEsol": -0.3, "RPBE": 1.4, "spread": 1.7}}, "host_settled_by_eV": {"r²SCAN": 0.24}, "in_r²SCAN": {"start's_distance_from_the_void_Å": 0.3, "at_the_start": {"neighbours": {"N": {"count": 5, "shortest_Å": 2.21, "mean_Å": 2.42}, "Ta": {"count": 11, "shortest_Å": 2.79, "mean_Å": 3.08}}, "charge_e": 1.62, "volume_Å³": 5.4, "moment_μB": 0.0, "atoms_near": "N -2.20 0.22 0.12; N 1.73 -1.63 -0.16; N -0.55 2.34 0.48; N -0.93 -2.27 -0.33; N -0.75 0.45 2.41; Ta -1.93 -1.27 1.57; Ta 0.49 -2.04 -1.90; Ta 0.71 2.52 -1.23; Ta 0.98 2.02 1.90; N 2.13 0.37 2.10; Ta -2.11 1.87 -1.14; Ta -2.41 -1.31 -1.44; Ta -0.62 0.34 -3.09; Ta 0.73 -0.94 3.03; Ta 2.97 -0.23 -1.33; Ta 0.46 -3.16 0.86; Ta -2.21 1.70 1.80; N 2.21 2.57 0.17; N 1.43 -0.60 -3.11"}, "host_atoms_displaced_over_1_Å_at_the_start": {}, "rise_in_the_cell's_pressure_on_insertion_GPa": 0.98, "estimated_change_at_a_relaxed_volume_eV": {"solution_energy": -0.03, "barrier": -0.17}, "at_the_top": {"neighbours": {"N": {"count": 3, "shortest_Å": 1.95, "mean_Å": 2.04}, "Ta": {"count": 7, "shortest_Å": 2.67, "mean_Å": 2.97}}, "charge_e": 1.58, "volume_Å³": 5.7, "moment_μB": 0.0, "atoms_near": "N -1.21 0.84 1.28; N 0.22 -1.88 0.71; N 0.18 -0.95 -1.92; Ta 0.64 1.02 -2.39; Ta 1.89 -1.74 -0.79; Ta -1.10 2.46 0.01; Ta -1.03 -0.81 2.44; Ta -0.85 -2.61 -1.14; N -1.27 2.11 -2.22; N 0.45 2.83 1.71; N 2.93 -0.31 -1.79; Ta 1.74 2.98 0.07; N -2.62 -1.40 -1.83; Ta -2.85 0.71 -1.92; N 3.09 -1.46 0.89; Ta -3.29 0.93 1.07; N 0.32 0.65 3.52"}, "moving_most_across_the_top": "the guest", "at_the_end": {"neighbours": {"N": {"count": 4, "shortest_Å": 1.97, "mean_Å": 2.18}, "Ta": {"count": 10, "shortest_Å": 2.6, "mean_Å": 3.02}}, "charge_e": 1.65, "volume_Å³": 4.7, "moment_μB": 0.0}, "jump_Å": 2.59, "neighbours_left_behind": 9, "other_atoms_that_moved_over_1_Å": ["Ta 2.0"], "band": [[0.0, 0.0], [0.1, 0.07], [0.1, 0.46], [0.2, 1.28], [0.2, 1.39], [0.3, 1.11], [0.8, 1.4], [1.6, 1.77], [2.2, 1.58], [2.5, 1.55], [2.6, 1.39]], "other_bands'_tops_eV": ["1.77", "1.88", "1.99 (unfinished)", "3.38 (unfinished)", "4.72 (unfinished)", "5.15 (unfinished)"], "moved_with_spin": false, "rise_in_the_cell's_pressure_from_start_to_top_GPa": 2.2}}, {"cell": 1, "barrier_eV": {"PBEsol": 1.23, "RPBE": 1.24}, "end_over_start_eV": {"PBEsol": 0.81, "RPBE": 0.9}, "log10_of_the_hop's_rate_per_s": {"100 °C": {"r²SCAN": -3.3, "PBEsol": -3.7, "RPBE": -3.9, "spread": 0.6}, "400 °C": {"r²SCAN": 4.1, "PBEsol": 4.0, "RPBE": 3.8, "spread": 0.3}}, "in_r²SCAN": {"start's_distance_from_the_void_Å": 0.3, "at_the_start": {"neighbours": {"N": {"count": 4, "shortest_Å": 2.01, "mean_Å": 2.05}, "Ta": {"count": 8, "shortest_Å": 2.77, "mean_Å": 3.06}}, "charge_e": 1.68, "volume_Å³": 4.6, "moment_μB": 0.0, "atoms_near": "N -0.35 0.74 1.83; N -1.18 1.15 -1.21; N 2.00 0.10 0.47; N -1.07 -1.79 -0.09; Ta 1.35 -0.47 2.37; Ta -2.34 -0.65 -1.35; N 1.49 -2.28 -1.00; Ta 2.49 -0.45 -1.51; Ta -0.11 0.55 -2.91; Ta 0.43 -2.89 0.74; N -0.21 -1.86 2.44; Ta -0.18 3.05 -0.46; N -1.03 -1.50 -2.78; Ta -1.58 -0.33 3.03; Ta 2.79 1.97 0.67; N 2.32 -2.22 1.53"}, "host_atoms_displaced_over_1_Å_at_the_start": {"N": 1}, "rise_in_the_cell's_pressure_on_insertion_GPa": 2.65, "estimated_change_at_a_relaxed_volume_eV": {"solution_energy": -0.12, "barrier": 0.06}, "at_the_top": {"neighbours": {"N": {"count": 4, "shortest_Å": 1.97, "mean_Å": 2.12}, "Ta": {"count": 7, "shortest_Å": 2.75, "mean_Å": 3.1}}, "charge_e": 1.71, "volume_Å³": 5.1, "moment_μB": 0.0, "atoms_near": "N 0.98 1.29 1.12; N 0.35 -1.53 -1.33; N -1.91 -0.66 -0.68; N 1.33 -1.48 1.17; N 0.34 1.48 -2.20; N -1.75 1.19 1.68; Ta -0.83 -0.31 -2.60; Ta -0.17 0.71 2.85; Ta 2.71 0.04 1.24; Ta -1.13 -2.75 -0.84; Ta 1.95 -2.49 -0.44; Ta -2.96 -1.02 0.99; N -0.66 3.25 -0.53; Ta -0.57 3.09 1.38; N 3.41 0.57 -0.57; N -0.04 -1.27 3.32"}, "moving_most_across_the_top": "the guest", "at_the_end": {"neighbours": {"N": {"count": 5, "shortest_Å": 2.02, "mean_Å": 2.18}, "Ta": {"count": 7, "shortest_Å": 2.88, "mean_Å": 3.09}}, "charge_e": 1.71, "volume_Å³": 5.2, "moment_μB": 0.0}, "jump_Å": 2.48, "neighbours_left_behind": 6, "other_atoms_that_moved_over_1_Å": ["Ta 1.5", "N 1.0"], "band": [[0.0, 0.0], [0.6, 0.61], [1.4, 0.96], [1.6, 1.05], [1.9, 1.26], [2.3, 1.2], [2.5, 1.07]], "other_bands'_tops_eV": ["1.29", "1.29", "2.79 (unfinished)", "3.09 (unfinished)"], "moved_with_spin": false, "rise_in_the_cell's_pressure_from_start_to_top_GPa": -0.73}}, {"cell": 2, "solution_energy_eV": {"r²SCAN": 0.13, "PBEsol": -0.07, "RPBE": 0.46}, "barrier_eV": {"r²SCAN": 1.11, "PBEsol": 0.89, "RPBE": 0.84}, "top_over_the_element_eV": {"r²SCAN": 1.24, "PBEsol": 0.82, "RPBE": 1.3}, "end_over_start_eV": {"r²SCAN": 1.03, "PBEsol": 0.8, "RPBE": 0.73}, "log10_of_the_hop's_rate_per_s": {"100 °C": {"r²SCAN": -2.1, "PBEsol": 0.8, "RPBE": 1.6, "spread": 3.7}, "400 °C": {"r²SCAN": 4.8, "PBEsol": 6.5, "RPBE": 6.9, "spread": 2.1}}, "in_r²SCAN": {"start's_distance_from_the_void_Å": 0.6, "at_the_start": {"neighbours": {"N": {"count": 5, "shortest_Å": 2.1, "mean_Å": 2.25}, "Ta": {"count": 9, "shortest_Å": 2.88, "mean_Å": 3.14}}, "charge_e": 1.72, "volume_Å³": 5.2, "moment_μB": 0.0, "atoms_near": "N -0.23 -1.91 0.86; N 1.49 0.61 1.48; N -1.23 1.78 0.51; N 2.03 -0.95 -0.52; N -0.02 -1.44 -1.97; Ta 1.84 -1.49 1.63; N 1.56 2.25 -0.93; N -2.46 -0.10 -1.54; Ta -1.84 -2.03 -0.98; Ta 0.96 2.50 1.24; Ta 2.96 0.88 -0.15; Ta -2.12 0.92 2.17; Ta 0.89 -2.97 -0.72; Ta -0.91 0.06 -3.10; Ta -2.47 1.99 -1.20; Ta 2.12 -0.90 -2.54; N -1.07 2.09 -2.66"}, "host_atoms_displaced_over_1_Å_at_the_start": {}, "rise_in_the_cell's_pressure_on_insertion_GPa": 0.34, "estimated_change_at_a_relaxed_volume_eV": {"solution_energy": 0.0, "barrier": -0.05}, "at_the_top": {"neighbours": {"N": {"count": 4, "shortest_Å": 1.98, "mean_Å": 2.23}, "Ta": {"count": 8, "shortest_Å": 2.74, "mean_Å": 3.11}}, "charge_e": 1.68, "volume_Å³": 5.4, "moment_μB": 0.0}, "moving_most_across_the_top": "the guest", "at_the_end": {"neighbours": {"N": {"count": 3, "shortest_Å": 2.02, "mean_Å": 2.05}, "Ta": {"count": 8, "shortest_Å": 2.66, "mean_Å": 3.05}}, "charge_e": 1.64, "volume_Å³": 5.3, "moment_μB": 0.0}, "jump_Å": 2.0, "neighbours_left_behind": 8, "other_atoms_that_moved_over_1_Å": [], "band": [[0.0, 0.0], [0.1, 0.09], [0.2, 0.36], [0.5, 0.68], [0.9, 1.0], [1.3, 1.09], [2.0, 1.03]], "other_bands'_tops_eV": ["1.09", "1.09 (to no well)", "2.16 (unfinished)"], "moved_with_spin": false, "rise_in_the_cell's_pressure_from_start_to_top_GPa": 1.27}}, {"cell": 2, "solution_energy_eV": {"r²SCAN": 0.71, "PBEsol": 0.4, "RPBE": 0.83}, "barrier_eV": {"r²SCAN": 0.48, "PBEsol": 0.54, "RPBE": 0.49}, "top_over_the_element_eV": {"r²SCAN": 1.19, "PBEsol": 0.94, "RPBE": 1.31}, "end_over_start_eV": {"r²SCAN": -1.1, "PBEsol": -0.79, "RPBE": -0.86}, "log10_of_the_hop's_rate_per_s": {"100 °C": {"r²SCAN": 6.4, "PBEsol": 5.6, "RPBE": 6.3, "spread": 0.8}, "400 °C": {"r²SCAN": 9.6, "PBEsol": 9.1, "RPBE": 9.5, "spread": 0.5}}, "host_settled_in_another_run_by_eV": {"r²SCAN": 0.56}, "in_r²SCAN": {"start's_distance_from_the_void_Å": 0.4, "at_the_start": {"neighbours": {"N": {"count": 5, "shortest_Å": 2.11, "mean_Å": 2.21}, "Ta": {"count": 10, "shortest_Å": 2.67, "mean_Å": 3.05}}, "charge_e": 1.68, "volume_Å³": 4.8, "moment_μB": 0.0}, "host_atoms_displaced_over_1_Å_at_the_start": {"N": 2}, "rise_in_the_cell's_pressure_on_insertion_GPa": 1.26, "estimated_change_at_a_relaxed_volume_eV": {"solution_energy": -0.06, "barrier": -0.02}, "at_the_top": {"neighbours": {"N": {"count": 3, "shortest_Å": 1.98, "mean_Å": 2.08}, "Ta": {"count": 8, "shortest_Å": 2.67, "mean_Å": 3.06}}, "charge_e": 1.68, "volume_Å³": 5.2, "moment_μB": 0.0}, "moving_most_across_the_top": "the guest", "at_the_end": {"neighbours": {"N": {"count": 5, "shortest_Å": 1.97, "mean_Å": 2.17}, "Ta": {"count": 8, "shortest_Å": 2.88, "mean_Å": 3.07}}, "charge_e": 1.71, "volume_Å³": 4.7, "moment_μB": 0.0}, "jump_Å": 2.44, "neighbours_left_behind": 9, "other_atoms_that_moved_over_1_Å": [], "band": [[0.0, 0.0], [0.0, 0.05], [0.1, 0.13], [0.1, -0.02], [0.0, 0.05], [0.4, 0.22], [1.0, 0.47], [2.0, -0.48], [2.3, -0.92], [2.4, -1.05]], "band's_warnings": ["neb_end_point"], "other_bands'_tops_eV": ["0.47", "0.47", "1.72 (unfinished)", "2.69 (unfinished)"], "moved_with_spin": false, "rise_in_the_cell's_pressure_from_start_to_top_GPa": 0.29}}, {"cell": 3, "solution_energy_eV": {"r²SCAN": -0.46, "PBEsol": -0.76, "RPBE": -0.13}, "barrier_eV": {"r²SCAN": 2.44, "PBEsol": 2.42, "RPBE": 2.17}, "top_over_the_element_eV": {"r²SCAN": 1.98, "PBEsol": 1.67, "RPBE": 2.04}, "end_over_start_eV": {"r²SCAN": 1.36, "PBEsol": 1.62, "RPBE": 1.17}, "log10_of_the_hop's_rate_per_s": {"100 °C": {"r²SCAN": -20.0, "PBEsol": -19.8, "RPBE": -16.5, "spread": 3.5}, "400 °C": {"r²SCAN": -5.1, "PBEsol": -5.0, "RPBE": -3.1, "spread": 2.0}}, "in_r²SCAN": {"start's_distance_from_the_void_Å": 0.4, "at_the_start": {"neighbours": {"N": {"count": 4, "shortest_Å": 2.03, "mean_Å": 2.12}, "Ta": {"count": 9, "shortest_Å": 2.89, "mean_Å": 3.13}}, "charge_e": 1.71, "volume_Å³": 4.9, "moment_μB": 0.0, "atoms_near": "N 1.51 -0.80 -1.10; N 0.07 1.30 1.57; N -0.12 -1.81 1.19; N -2.07 0.52 -0.73; N 1.39 1.96 -1.02; Ta -2.18 1.57 1.06; Ta 1.93 -2.13 0.56; N -1.36 -2.23 -1.35; Ta -0.61 -0.55 2.84; Ta -1.60 -0.47 -2.49; Ta 1.40 0.58 -2.73; N -2.42 -0.16 2.06; Ta 3.11 0.99 -0.25; Ta 0.69 3.20 0.50; N -0.62 1.33 -2.98; Ta 0.66 -2.45 -2.17; Ta 2.11 0.90 2.43; N -1.45 3.18 -0.01"}, "host_atoms_displaced_over_1_Å_at_the_start": {}, "rise_in_the_cell's_pressure_on_insertion_GPa": 0.24, "estimated_change_at_a_relaxed_volume_eV": {"solution_energy": 0.0, "barrier": -0.04}, "at_the_top": {"neighbours": {"N": {"count": 5, "shortest_Å": 2.01, "mean_Å": 2.09}, "Ta": {"count": 7, "shortest_Å": 2.73, "mean_Å": 2.93}}, "charge_e": 1.7, "volume_Å³": 4.5, "moment_μB": 0.0, "atoms_near": "N 1.62 -0.75 0.93; N -0.44 1.73 -1.02; N -0.60 0.96 1.72; N 0.51 -1.11 -1.68; N -0.95 -1.96 0.60; Ta 0.98 -2.54 -0.10; Ta 0.01 2.71 0.84; Ta 0.20 0.71 -2.75; Ta -2.43 -1.12 -1.09; Ta -1.85 -0.76 2.13; Ta 1.20 0.56 2.62; N -2.95 0.02 0.48; Ta -2.64 1.86 -0.91; N 1.94 2.41 1.30; N 0.10 -1.17 3.15"}, "moving_most_across_the_top": "Ta, 2.9 Å from the guest", "at_the_end": {"neighbours": {"N": {"count": 6, "shortest_Å": 2.09, "mean_Å": 2.21}, "Ta": {"count": 7, "shortest_Å": 2.77, "mean_Å": 2.96}}, "charge_e": 1.71, "volume_Å³": 4.6, "moment_μB": 0.0}, "jump_Å": 2.61, "neighbours_left_behind": 8, "other_atoms_that_moved_over_1_Å": ["Ta 1.5"], "band": [[0.0, 0.0], [0.5, 0.13], [1.1, 0.59], [1.6, 0.94], [2.0, 1.59], [2.1, 2.47], [2.4, 1.84], [2.5, 1.88], [2.5, 1.75], [2.6, 1.48]], "other_bands'_tops_eV": ["3.75", "4.59 (unfinished)", "5.57 (unfinished)"], "moved_with_spin": false, "rise_in_the_cell's_pressure_from_start_to_top_GPa": 1.23}}, {"cell": 3, "solution_energy_eV": {"r²SCAN": 0.93, "PBEsol": 0.64, "RPBE": 1.0}, "barrier_eV": {"r²SCAN": 3.13, "PBEsol": 3.22, "RPBE": 2.8}, "top_over_the_element_eV": {"r²SCAN": 4.05, "PBEsol": 3.86, "RPBE": 3.8}, "end_over_start_eV": {"r²SCAN": 2.84, "PBEsol": 2.95, "RPBE": 2.57}, "log10_of_the_hop's_rate_per_s": {"100 °C": {"r²SCAN": -29.3, "PBEsol": -30.6, "RPBE": -24.9, "spread": 5.7}, "400 °C": {"r²SCAN": -10.3, "PBEsol": -11.0, "RPBE": -7.8, "spread": 3.2}}, "host_settled_in_another_run_by_eV": {"r²SCAN": 0.38}, "in_r²SCAN": {"start's_distance_from_the_void_Å": 1.1, "at_the_start": {"neighbours": {"N": {"count": 4, "shortest_Å": 2.07, "mean_Å": 2.14}, "Ta": {"count": 7, "shortest_Å": 2.85, "mean_Å": 3.12}}, "charge_e": 1.7, "volume_Å³": 5.2, "moment_μB": 0.0, "atoms_near": "N 1.40 1.25 -0.87; N -0.53 -1.73 1.12; N -0.15 -1.14 -1.83; N -1.82 0.86 0.87; Ta -1.09 -0.20 2.62; N -1.23 1.69 -2.07; Ta 1.46 0.00 -2.66; Ta -1.20 -2.71 -0.65; Ta 3.02 0.00 -0.29; Ta -1.95 -0.16 -2.53; Ta -0.60 2.61 1.79; N 2.64 -1.90 0.64; N 2.80 0.80 1.59; Ta -2.48 2.35 -0.52; Ta -3.53 -0.47 0.12; N -2.84 -1.64 -1.41"}, "host_atoms_displaced_over_1_Å_at_the_start": {"Ta": 1}, "rise_in_the_cell's_pressure_on_insertion_GPa": 1.6, "estimated_change_at_a_relaxed_volume_eV": {"solution_energy": -0.06, "barrier": -0.25}, "at_the_top": {"neighbours": {"N": {"count": 4, "shortest_Å": 1.96, "mean_Å": 2.13}, "Ta": {"count": 8, "shortest_Å": 2.81, "mean_Å": 3.07}}, "charge_e": 1.7, "volume_Å³": 5.1, "moment_μB": 0.0}, "moving_most_across_the_top": "the guest", "at_the_end": {"neighbours": {"N": {"count": 4, "shortest_Å": 2.04, "mean_Å": 2.13}, "Ta": {"count": 8, "shortest_Å": 2.75, "mean_Å": 3.02}}, "charge_e": 1.68, "volume_Å³": 4.9, "moment_μB": 0.0}, "jump_Å": 2.74, "neighbours_left_behind": 5, "other_atoms_that_moved_over_1_Å": ["Ta 2.1"], "band": [[0.0, 0.0], [0.3, 0.66], [0.5, 1.78], [0.4, 1.87], [0.5, 1.92], [1.2, 2.59], [2.2, 3.01], [2.8, 2.92], [2.7, 2.86], [2.6, 2.98], [2.7, 2.77]], "other_bands'_tops_eV": ["3.60", "4.07"], "proposed_paths_that_gave_no_band": 2, "moved_with_spin": false, "rise_in_the_cell's_pressure_from_start_to_top_GPa": 2.32}}], "run_times": ["a search for paths on the learned potential PET-MAD-S 1.6 (113 atoms): 4,834 s on 16 vCPUs (AMD EPYC).", "r²SCAN relaxations and elastic bands in our DFT code, for a guest in a void, 18 runs (113 atoms): 23 to 93 s each on one H200.", "searches for saddles and their ends with a learned potential, and not DFT, 10 runs (113 atoms): 14 to 102 s each on one shared H100.", "a search for paths on the learned potential PET-MAD-S 1.6, 4 runs (113 atoms): 1,615 to 1,955 s each on 4 vCPUs (AMD EPYC).", "searches for lower electronic states, and single points in r²SCAN, PBEsol and RPBE, in our DFT code, 7 runs (112 to 113 atoms): 37 to 117 s each on one H200.", "r²SCAN relaxations and elastic bands in our DFT code, for a guest in a void, 4 runs (113 atoms): 16 to 96 s each on one H100.", "searches for lower electronic states, and single points in r²SCAN, PBEsol and RPBE, in our DFT code, 4 runs (112 to 113 atoms): 44 to 169 s each on one H100.", "r²SCAN relaxation of an element's crystal in our DFT code (2 atoms): 7 s on 8 vCPUs (AMD EPYC).", "PBEsol relaxation of an element's crystal in our DFT code (2 atoms): 6 s on 8 vCPUs (AMD EPYC).", "RPBE relaxation of an element's crystal in our DFT code (2 atoms): 7 s on 8 vCPUs (AMD EPYC)."]}